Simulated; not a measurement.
{"formula": "C12H12F6N2O4Si", "space_group": "P2_1/c", "property": "refractive index and optical absorption", "method": {"name": "r²SCAN+rVV10 by independent particles, moved to HSE06's gap, without excitons, local fields, phonons or spin–orbit coupling", "program": "dft", "known_error": "In our tests on three crystals of molecules or rare-gas atoms the refractive index was 6 to 9% too high, partly because their relaxed cells are denser than the measured ones."}, "notes": ["Local fields, which are strong in a molecule or a molecular ion, would lower the index most along its bonds, and can halve the birefringence, though they hardly changed a carbonate's.", "The onsets rest on HSE06's gap, which is too narrow in such crystals, and leave out excitons, which lower a real edge and so take back much of that error, or reverse it. In our two tests, that gap lay 0.3 and 0.4 eV above the measured edge of absorption.", "Coordinates of k are in the reciprocal axes of the conventional cell.", "The remaining notes are on the crystal's structure and ground state.", "In a crystal of molecules, the gap in r²SCAN+rVV10 was typically 35 to 45% narrower than by G₀W₀ in our tests."], "structure": {"cell": {"a": 9.161, "b": 7.715, "c": 12.83, "beta": 131.4}, "sites": [["N", "4e", 0.2538, 0.1834, 0.3582], ["H", "4e", 0.1201, 0.1425, 0.2663], ["H", "4e", 0.1558, 0.648, 0.0744], ["H", "4e", 0.237, 0.6958, 0.3109], ["H", "4e", 0.2968, 0.1777, 0.7442], ["H", "4e", 0.3618, 0.5923, 0.5414], ["H", "4e", 0.4489, 0.6173, 0.7997], ["Si", "2a", 0, 0, 0], ["C", "4e", 0.1773, 0.0033, 0.4675], ["C", "4e", 0.3156, 0.1242, 0.4801], ["C", "4e", 0.3628, 0.2168, 0.848], ["C", "4e", 0.3828, 0.7293, 0.4051], ["C", "4e", 0.4514, 0.6713, 0.5332], ["C", "4e", 0.499, 0.1681, 0.6022], ["O", "4e", 0.0235, 0.5351, 0.8548], ["O", "4e", 0.2453, 0.5566, 0.0885], ["F", "4e", 0.0424, 0.701, 0.5735], ["F", "4e", 0.0428, 0.5813, 0.3997], ["F", "4e", 0.2374, 0.0483, 0.1229]], "relaxed_in": "r²SCAN+rVV10", "starting_structure": "a measured one from the Crystallography Open Database"}, "values": {"refractive_index_at_long_wavelengths": 1.66, "electronic_permittivity": 2.76, "refractive_index_at_589_nm": 1.69, "refractive_index_at_589_nm_by_polarisation": {"along b": 1.6, "at 17° from a": 1.7, "at 59° from c": 1.78}, "birefringence_at_long_wavelengths": 0.172, "birefringence_at_589_nm": 0.182, "abbe_number": 28, "onset_of_direct_absorption_at_1_per_μm_eV": 4.81, "onset_above_band_gap_eV": 0.25, "onset_of_direct_absorption_at_10_per_μm_eV": 5.04, "direct_absorption_at_589_nm_per_μm": 0, "efficiency_of_an_ideal_solar_cell_0.5_μm_thick_by_direct_absorption_percent": 0.0}, "ground_state": {"method": "r²SCAN+rVV10", "program": "dft", "energy_above_hull_meV_per_atom": 172, "magnetic_order": "none"}, "notes_on_the_results": {"notes": ["Every transition is moved up by 1.11 eV, which makes the least direct gap 4.68 eV, as in HSE06. The band gap in HSE06 is 4.56 eV, and without phonons nothing is absorbed between the two.", "The transition across r²SCAN+rVV10's least direct gap, at a point near k = (0.44, 0.03, −0.85), is weak: its Kane energy 2|p|²/m is 0.01 eV, as a mean over polarisations. That is summed over the 2 transitions within about 0.03 eV of the lowest. The first transition at that point whose mean Kane energy is 1 eV or more lies 0.60 eV higher.", "The polarisations' onsets lie close together: their spread, from where one reaches 1 per μm to where all do, is 0.02 eV.", "Up to 12 eV, the mean ε₂, smoothed by 0.1 eV, has 5 peaks, of which the lowest in energy and the most prominent are 5.0 at 5.3 eV, 4.9 at 6.4 eV, 1.6 at 7.3 eV and 1.7 at 9.3 eV.", "The remaining notes are on the crystal's structure and ground state.", "Its volume ends 6% smaller than in the measured structure from which it began. The calculation leaves out thermal and zero-point expansion."]}, "run_times": {"this_property": ["HSE06 single point with band energies (74 atoms, 8 k-points, bands at 5 k-points): 66 s on 16 vCPUs (Intel Xeon).", "r²SCAN+rVV10 single point with independent-particle optics (74 atoms, 32 k-points, 16-point k-mesh for the optics, 310 bands, k·p interpolation between the k-points): 79 s on 16 vCPUs (Intel Xeon).", "r²SCAN+rVV10 single point with independent-particle optics (74 atoms, 32 k-points, 1 k-point for the optics, 109 empty bands): 41 s on 16 vCPUs (Intel Xeon).", "Together these used 50 vCPU-minutes."]}}